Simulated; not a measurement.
{"series": "decomposition of an adsorbed fragment, as the top layers change (reaction: SiCl₂* → SiCl* + Cl*; crystal: Si; face: (001)-2×1; cover of the other sites: none; site: neighbouring atoms of two dimers in one row, bridged)", "what_changes": "the top layers", "about": "These values are gathered from the members' own records, and the series may have further members that aren't given here. A pair of members is compared in the methods that have both. The methods disagree on it if two put it in opposite orders, each by more than any stated margin, and it's otherwise too close to tell if one is within that margin. Signs are counted likewise. A percentage is null where the mean size is within the margin. Agreement between methods doesn't show that they're right.", "quantities": [{"quantity": "the barrier from the lowest earlier minimum on the surface to the saddle, in eV", "methods_and_checks": ["Plane-wave PAW DFT on slabs in the DFT code, with no zero-point terms. A learned potential proposed the structures, r²SCAN+rVV10 converged them, and any other method is a single point on those. This sort of step missed our check against measurements. Against a barrier that we estimated from the measured lifetime of SiH₃ on Si(001) and an assumed prefactor, with zero-point terms added and the lowest of our mechanisms, r²SCAN+rVV10 was 0.34 eV too low (36% of its size). On the same structures the error was 0.34 eV (37%) in HSE06-D3(BJ), 0.53 eV (56%) in rev-vdW-DF2, 0.40 eV (43%) in RPBE. RPBE has no dispersion term, so can put a state that dispersion binds, as it does a large adsorbed molecule, far too high. The methods' agreement is therefore also counted without it."], "members": [{"member": "the crystal's own, bridging neighbouring atoms of two dimers in one row (Si and Si)", "note": "Its own record lists a doubt.", "r²SCAN+rVV10": 0.57, "HSE06-D3(BJ)": 0.58, "rev-vdW-DF2": 0.27, "RPBE": 0.29}, {"member": "with its top layer of Ge, bridging neighbouring atoms of two dimers in one row (Ge and Ge)", "r²SCAN+rVV10": 0.73, "HSE06-D3(BJ)": 0.72, "rev-vdW-DF2": 0.63, "RPBE": 0.65}], "agreement": {"margin": 0.03, "all methods but RPBE": {"on_each_member's_sign": {"agree": 2, "disagree": 0}, "on_each_pair's_order": {"agree": 1, "disagree": 0}}, "all methods": {"on_each_member's_sign": {"agree": 2, "disagree": 0}, "on_each_pair's_order": {"agree": 1, "disagree": 0}}, "HSE06-D3(BJ) against r²SCAN+rVV10": {"on_each_member's_sign": {"agree": 2, "disagree": 0}, "on_each_pair's_order": {"agree": 1, "disagree": 0}, "mean_difference": 0.0, "mean_absolute_difference_as_percent_of_the_mean_size": 1.5, "mean_absolute_difference_in_changes_between_members_as_percent_of_their_mean_size": 12.5}, "rev-vdW-DF2 against r²SCAN+rVV10": {"on_each_member's_sign": {"agree": 2, "disagree": 0}, "on_each_pair's_order": {"agree": 1, "disagree": 0}, "mean_difference": -0.2, "mean_absolute_difference_as_percent_of_the_mean_size": 30.8, "mean_absolute_difference_in_changes_between_members_as_percent_of_their_mean_size": 125.0}, "RPBE against r²SCAN+rVV10": {"on_each_member's_sign": {"agree": 2, "disagree": 0}, "on_each_pair's_order": {"agree": 1, "disagree": 0}, "mean_difference": -0.18, "mean_absolute_difference_as_percent_of_the_mean_size": 27.7, "mean_absolute_difference_in_changes_between_members_as_percent_of_their_mean_size": 125.0}}}, {"quantity": "the largest rise on the whole way from the reactants to the products, any desorption included, in eV", "methods_and_checks": ["Plane-wave PAW DFT on slabs in the DFT code, with no zero-point terms. A learned potential proposed the structures, r²SCAN+rVV10 converged them, and any other method is a single point on those. This sort of step missed our check against measurements. Against a barrier that we estimated from the measured lifetime of SiH₃ on Si(001) and an assumed prefactor, with zero-point terms added and the lowest of our mechanisms, r²SCAN+rVV10 was 0.34 eV too low (36% of its size). On the same structures the error was 0.34 eV (37%) in HSE06-D3(BJ), 0.53 eV (56%) in rev-vdW-DF2, 0.40 eV (43%) in RPBE. RPBE has no dispersion term, so can put a state that dispersion binds, as it does a large adsorbed molecule, far too high. The methods' agreement is therefore also counted without it."], "members": [{"member": "the crystal's own, bridging neighbouring atoms of two dimers in one row (Si and Si)", "note": "Its own record lists a doubt.", "r²SCAN+rVV10": 0.57, "HSE06-D3(BJ)": 0.58, "rev-vdW-DF2": 0.27, "RPBE": 0.29}, {"member": "with its top layer of Ge, bridging neighbouring atoms of two dimers in one row (Ge and Ge)", "r²SCAN+rVV10": 0.73, "HSE06-D3(BJ)": 0.72, "rev-vdW-DF2": 0.63, "RPBE": 0.65}], "agreement": {"margin": 0.03, "all methods but RPBE": {"on_each_member's_sign": {"agree": 2, "disagree": 0}, "on_each_pair's_order": {"agree": 1, "disagree": 0}}, "all methods": {"on_each_member's_sign": {"agree": 2, "disagree": 0}, "on_each_pair's_order": {"agree": 1, "disagree": 0}}, "HSE06-D3(BJ) against r²SCAN+rVV10": {"on_each_member's_sign": {"agree": 2, "disagree": 0}, "on_each_pair's_order": {"agree": 1, "disagree": 0}, "mean_difference": 0.0, "mean_absolute_difference_as_percent_of_the_mean_size": 1.5, "mean_absolute_difference_in_changes_between_members_as_percent_of_their_mean_size": 12.5}, "rev-vdW-DF2 against r²SCAN+rVV10": {"on_each_member's_sign": {"agree": 2, "disagree": 0}, "on_each_pair's_order": {"agree": 1, "disagree": 0}, "mean_difference": -0.2, "mean_absolute_difference_as_percent_of_the_mean_size": 30.8, "mean_absolute_difference_in_changes_between_members_as_percent_of_their_mean_size": 125.0}, "RPBE against r²SCAN+rVV10": {"on_each_member's_sign": {"agree": 2, "disagree": 0}, "on_each_pair's_order": {"agree": 1, "disagree": 0}, "mean_difference": -0.18, "mean_absolute_difference_as_percent_of_the_mean_size": 27.7, "mean_absolute_difference_in_changes_between_members_as_percent_of_their_mean_size": 125.0}}}, {"quantity": "the reaction energy, in eV", "methods_and_checks": ["Plane-wave PAW DFT on slabs in the DFT code, with no zero-point terms. A learned potential proposed the structures, r²SCAN+rVV10 converged them, and any other method is a single point on those. This sort of step missed our check against measurements. Against a barrier that we estimated from the measured lifetime of SiH₃ on Si(001) and an assumed prefactor, with zero-point terms added and the lowest of our mechanisms, r²SCAN+rVV10 was 0.34 eV too low (36% of its size). On the same structures the error was 0.34 eV (37%) in HSE06-D3(BJ), 0.53 eV (56%) in rev-vdW-DF2, 0.40 eV (43%) in RPBE. RPBE has no dispersion term, so can put a state that dispersion binds, as it does a large adsorbed molecule, far too high. The methods' agreement is therefore also counted without it."], "members": [{"member": "the crystal's own, bridging neighbouring atoms of two dimers in one row (Si and Si)", "note": "Its own record lists a doubt.", "r²SCAN+rVV10": -0.25, "HSE06-D3(BJ)": -0.26, "rev-vdW-DF2": -0.46, "RPBE": -0.32}, {"member": "with its top layer of Ge, bridging neighbouring atoms of two dimers in one row (Ge and Ge)", "r²SCAN+rVV10": 0.07, "HSE06-D3(BJ)": 0.06, "rev-vdW-DF2": 0.04, "RPBE": 0.19}], "agreement": {"margin": 0.03, "all methods but RPBE": {"on_each_member's_sign": {"agree": 2, "disagree": 0}, "on_each_pair's_order": {"agree": 1, "disagree": 0}}, "all methods": {"on_each_member's_sign": {"agree": 2, "disagree": 0}, "on_each_pair's_order": {"agree": 1, "disagree": 0}}, "HSE06-D3(BJ) against r²SCAN+rVV10": {"on_each_member's_sign": {"agree": 2, "disagree": 0}, "on_each_pair's_order": {"agree": 1, "disagree": 0}, "mean_difference": -0.01, "mean_absolute_difference_as_percent_of_the_mean_size": 6.3, "mean_absolute_difference_in_changes_between_members_as_percent_of_their_mean_size": 0.0}, "rev-vdW-DF2 against r²SCAN+rVV10": {"on_each_member's_sign": {"agree": 2, "disagree": 0}, "on_each_pair's_order": {"agree": 1, "disagree": 0}, "mean_difference": -0.12, "mean_absolute_difference_as_percent_of_the_mean_size": 75.0, "mean_absolute_difference_in_changes_between_members_as_percent_of_their_mean_size": 56.3}, "RPBE against r²SCAN+rVV10": {"on_each_member's_sign": {"agree": 2, "disagree": 0}, "on_each_pair's_order": {"agree": 1, "disagree": 0}, "mean_difference": 0.025, "mean_absolute_difference_as_percent_of_the_mean_size": 59.4, "mean_absolute_difference_in_changes_between_members_as_percent_of_their_mean_size": 59.4}}}]}